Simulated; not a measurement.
{"fragment": "cyclo[C(CH(CH3)2)CHCHC(CH3)(O)CHCH]", "formula": "C10H14O", "face": "Ru(10-11)", "about": "Part of a network of reactions for the thermal atomic layer deposition of Ru on itself. The slab was cut from the crystal at rev-vdW-DF2's lattice (a = 2.711, c = 4.276 Å), and is 6.5 Å thick, with its lowest 50% of atoms held. In rev-vdW-DF2 its surface energy is 10% above that of the lowest face that was tried, (0001). In rev-vdW-DF2's tests of this slab with Cl, CO and an adatom, a finer k-mesh than the energies' moved an energy of adsorption by up to 0.02 eV (1.0%), a wider cell (where the site was the same) by 0.008 eV (0.4%), and more held layers by 0.09 eV (4.8%), where the percentages are of those energies' mean size.", "method": "Plane-wave PAW DFT. rev-vdW-DF2 made the structures and vibrations, from starts that learned potentials proposed, and r²SCAN+rVV10, optB88-vdW and RPBE are single points on those structures. optB88-vdW is close kin to rev-vdW-DF2, so their agreement shows little, and RPBE has no dispersion, so it binds large fragments too weakly. A star marks what is adsorbed. Each fragment is alone in its cell on a clean face, where a film that grows is crowded and rough. Energies are electronic, with no zero-point energy unless they say so. The slab is Ru96, with its lowest 48 atoms held, in a cell of 1.59 nm² by 25 Å, with a dipole correction. Its k-mesh is 2×2 shifted for structures and 2×2 shifted for energies, which are extrapolated from a Gaussian smearing of 0.2 eV. Each energy had a search for lower electronic states. rev-vdW-DF2's also tested for a magnet, and the other methods have spin only where it found one. Free molecules and solids were relaxed in rev-vdW-DF2 too, in cells and meshes of their own, and each method has one cutoff for them and the slab. Atoms count as bonded within 1.22 times the sum of their covalent radii plus 0.1 Å, and hollows of different stacking aren't told apart. Wavenumbers are with the slab held still, so by the reduced mass the stretch of a bond to one of its atoms is too low, by up to about half where that atom is much the lighter.", "search": "The learned potential PET-MAD relaxed 112 starts, which were made by docking it at random sites. It then tried 96 changes to the lowest. Another learned potential relaxed 144 more starts. DFT relaxed 4 of the proposed structures.", "known_errors": ["Against 9 binding energies of H, O and small molecules on Ru, Rh and Ir, derived from measurements, the mean absolute error was 0.33 eV (29% of the mean size) in rev-vdW-DF2, 0.49 (43%) in r²SCAN+rVV10, 0.33 (29%) in optB88-vdW and 0.29 (25%) in RPBE. In rev-vdW-DF2, all of them were too strong. RPBE's error is mostly that of NH₃ and two alkanes, which it binds too weakly or not at all. In rev-vdW-DF2, 7 differences between them of over 0.2 eV (0.61 on average) were 25% off, and 100% had the right sign. So rev-vdW-DF2 missed our pass mark (0.2 eV and 25%, with differences under 50% off and 85% right in sign). Trends between faces are barely tested. No measured case had a halogen, a precursor or a large ligand, or was on Mo or a compound.", "A random 75 early fragments were searched again, about three times as hard and from another seed. In rev-vdW-DF2 that found a state over 0.1 eV lower (3% of a mean formation energy) in 6 of them, by at most 0.8 eV. The larger ones among them had had about 50 to 65 starts on PET-MAD, where later ones have 112."], "first_starts_that_became_something_else_on_PET-MAD": {"CH3CH(CH3)C(CHCH)CHCHC(CH3)O*": 8, "cyclo[C(CH(CH3)2)CHCC(CH3)(O)CHCH]* + H*": 6, "cyclo[C(CH(CH3)2)CCHC(CH3)(O)CHCH]* + H*": 3, "[CH3][CH]([CH3])[C]1[CH][CH][C]2([CH3])[O][CH]2[CH]1*": 3, "others": 5}, "formation_energy_eV": {"reaction": "10 CH4(g) + H2O(g) → cyclo[C(CH(CH3)2)CHCHC(CH3)(O)CHCH]* + 14 H2(g)", "rev-vdW-DF2": 6.08, "r²SCAN+rVV10": 6.88, "optB88-vdW": 6.12, "RPBE": 10.25, "range": "4.17 eV, 57% of their mean size (0.80 eV without RPBE)", "signs": "agree"}, "in_rev-vdW-DF2": {"bonded": "C to 1 Ru (×5); O to 2 Ru", "bonds_to_the_slab_Å": {"C11–Ru(s)": [2.14], "C12–Ru(s)": [2.46], "C14–Ru(s)": [2.13], "O21–Ru(s)": [2.08, 2.09], "C22–Ru(s)": [2.12], "C24–Ru(s)": [2.46]}, "own_bonds_Å": {"C1–C5": 1.53, "C5–C7": 1.54, "C5–C11": 1.53, "C11–C12": 1.44, "C12–C14": 1.46, "C14–C16": 1.52, "C16–C17": 1.53, "C16–O21": 1.48, "C16–C22": 1.52, "C11–C24": 1.45, "C22–C24": 1.46}, "bader_charge_e": -0.9, "bader_charges_e": {"C1": 0.01, "C5": 0.08, "C7": 0.02, "C11": -0.1, "C12": -0.14, "C14": -0.13, "C16": 0.44, "C17": 0.02, "O21": -0.94, "C22": -0.13, "C24": -0.15}, "work_function_eV": {"clean": 5.2, "with_it": 4.44}, "d_band_centre_of_the_bonded_atoms_when_clean_eV": -1.37, "largest_move_of_a_slab_atom_Å": 0.11, "wavenumbers_cm-1": "37 51 69 118 130 186 190 215 230 242 261 277 309 311 341 366 410 451 479 517 529 566 583 647 656 713 800 810 828 846 867 899 902 916 937 973 1007 1019 1024 1072 1082 1095 1102 1158 1198 1224 1267 1272 1299 1322 1339 1345 1350 1363 1389 1419 1424 1432 1434 1446 1450 2855 2892 2896 2929 2932 2938 2966 2991 2995 2998 3005 3010 3014 3019", "poses_and_their_eV_above_it_on_the_structures_mesh": [["C to 1 Ru (×5); O to 2 Ru", 0.0], ["C to 1 Ru (×5); O to 2 Ru", 0.07], ["C to 1 Ru (×4); C to 2 Ru; O to 2 Ru", 0.08]], "structure_Å": "C1 0.00 0.00 3.21; H2 0.58 -0.72 3.80; H3 0.09 0.98 3.71; H4 0.47 0.07 2.22; C5 -1.46 -0.45 3.12; H6 -1.48 -1.48 2.72; C7 -2.08 -0.48 4.53; H8 -3.12 -0.84 4.52; H9 -2.08 0.53 4.97; H10 -1.49 -1.13 5.19; C11 -2.33 0.41 2.21; C12 -2.11 1.81 2.00; H13 -1.13 2.22 2.31; C14 -3.19 2.78 1.87; H15 -2.94 3.77 2.25; C16 -4.60 2.33 2.25; C17 -4.86 2.55 3.75; H18 -4.73 3.61 4.00; H19 -4.16 1.95 4.35; H20 -5.89 2.25 4.00; O21 -5.59 3.17 1.56; C22 -4.82 0.88 1.86; H23 -5.76 0.46 2.24; C24 -3.69 -0.04 1.93; H25 -3.92 -1.09 2.22; Ru(s) -2.10 0.28 0.08; Ru(s) -3.00 2.82 -0.26; Ru(s) -5.02 4.52 0.08; Ru(s) -6.81 2.37 0.07; Ru(s) -4.78 0.69 -0.26"}, "run_times": ["a search for a fragment's poses with the learned potential PET-MAD (121 atoms): 1,174 s on 16 vCPUs (AMD EPYC).", "relaxations with a learned potential, and not DFT (121 atoms): 33 s on one shared H100.", "rev-vdW-DF2 relaxation of a slab, 5 runs (96 to 121 atoms): 107 to 685 s each on 16 vCPUs (AMD EPYC, Intel Xeon).", "rev-vdW-DF2 single point on a slab, with a search for lower electronic states, 3 runs (96 to 121 atoms): 45 to 979 s each on 16 vCPUs (AMD EPYC, Intel Xeon).", "r²SCAN+rVV10 single point on a slab, with a search for lower electronic states, 2 runs (96 to 121 atoms): 422 to 438 s each on 16 vCPUs (AMD EPYC, Intel Xeon).", "optB88-vdW single point on a slab, with a search for lower electronic states, 2 runs (96 to 121 atoms): 58 to 154 s each on 16 vCPUs (AMD EPYC, Intel Xeon).", "RPBE single point on a slab, with a search for lower electronic states, 2 runs (96 to 121 atoms): 39 to 59 s each on 16 vCPUs (AMD EPYC).", "rev-vdW-DF2 force constants of an adsorbate by finite differences in the DFT code, 5 runs (121 atoms): 1,137 to 1,874 s each on 16 vCPUs (AMD EPYC, Intel Xeon)."]}